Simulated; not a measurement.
{"formula": "Rb2Be3Se4", "space_group": "Ibam", "property": "spin–orbit splittings at the band edges", "method": {"name": "r²SCAN with spin–orbit coupling", "program": "dft", "known_error": "In our tests on 11 semiconductors with no atom heavier than tellurium, r²SCAN's split-off energies were typically 5% under the measured ones (in Carrier and Wei, arXiv:cond-mat/0403409), while its gaps are usually too narrow, and its spin splittings have had only one test against measurement (Sakano et al., arXiv:1205.3005)."}, "notes": ["The bands, and so the gap, were made self-consistent with spin–orbit coupling, with no atom moved.", "The crystal has an inversion, which with time reversal keeps every level twofold, so no band's spins are split.", "Coordinates of k are in the reciprocal axes of the conventional cell.", "The remaining notes are on the crystal's structure and ground state.", "The gap in r²SCAN is typically 20 to 30% too narrow, by our tests."], "caution": "Some of these results are doubtful; see the notes after them.", "values": {"r²SCAN_gap_without_the_coupling_eV": 3.47, "r²SCAN_gap_with_the_coupling_eV": 3.36, "valence_top_at": "Γ", "conduction_bottom_at": "zone-boundary point k = (0, 0, 1)", "valence_spin_splitting_meV": 0, "valence_spin_splitting_coefficient_α_eV_Å": 0, "conduction_spin_splitting_meV": 0, "conduction_spin_splitting_coefficient_α_eV_Å": 0}, "structure": {"cell": {"a": 5.517, "b": 10.903, "c": 13.787}, "sites": [["Rb", "8j", 0.2331, 0.3779, 0], ["Be", "4a", 0, 0, 0.25], ["Be", "8g", 0, 0.2639, 0.25], ["Se", "16k", 0.2268, 0.1314, 0.1601]], "relaxed_in": "r²SCAN", "starting_structure": "a calculated one from the Open Quantum Materials Database"}, "ground_state": {"method": "r²SCAN", "program": "dft", "energy_above_hull_meV_per_atom": 0, "magnetic_order": "none"}, "notes_on_the_results": {"notes": ["Without the coupling, the valence edge at Γ has three levels within 284 meV. With it, the second pair of levels there lies 145 meV lower than the first, and the third 524 meV lower. The closest fit to one threefold level has a split-off energy of 389 meV. That doesn't count as a value, since without the coupling another level lies only 255 meV beyond them, and may be among those pairs.", "Without the coupling, the conduction edge isn't a threefold level that lies clear of the other bands, so it gets no split-off energy."]}, "run_times": {"this_property": ["r²SCAN+SOC single point with band energies (18 atoms, 32 k-points, with a search for the band edges over many further k-points): 21 s on 16 vCPUs (Intel Xeon)."]}}